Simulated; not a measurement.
{"formula": "K3ErSc2Te6", "space_group": "C2/m", "property": "band gap", "method": {"name": "HSE06, without phonons or spin–orbit coupling, but for the values that name the coupling", "program": "our DFT code", "known_error": "In our tests on six semiconductors with 4f electrons in the core, HSE06's gap was narrower than the measured one, mostly an edge of absorption, by 0.35 eV on average and by up to 0.6."}, "notes": ["Real 4f levels can lie within the gap, and absorb light below it.", "Coordinates of k are in the reciprocal axes of the conventional cell.", "The remaining notes are on the crystal's structure and ground state.", "Er is calculated as trivalent, with its 4f electrons held in the core, so their moment and levels are left out. Its PAW file is pslibrary's, regenerated with an added f projector that was set by agreement with VASP.", "The ground state's values with spin–orbit coupling are our DFT code's without it, plus the changes that VASP finds in r²SCAN, since our DFT code can't add it with our PAW files that hold 4f electrons in the core."], "caution": "The crystal's structure or ground state is in some doubt; see the notes after the results.", "structure": {"cell": {"a": 7.494, "b": 12.98, "c": 8.454, "beta": 107.21}, "sites": [["K", "2a", 0, 0, 0], ["K", "4g", 0, 0.3363, 0], ["Er", "2d", 0, 0.5, 0.5], ["Sc", "4h", 0, 0.1671, 0.5], ["Te", "4i", 0.2254, 0, 0.7028], ["Te", "8j", 0.2392, 0.3289, 0.704]], "relaxed_in": "r²SCAN+rVV10", "starting_structure": "a calculated one from the Alexandria database"}, "values": {"band_gap_eV": 1.67, "gap_type": "indirect", "valence_top_at": "Γ", "conduction_bottom_at": "zone-boundary point k = (0, 1, 0)", "least_direct_gap_eV": 2.42, "least_direct_gap_at": "Γ", "band_gap_with_spin_orbit_eV": 1.38, "least_direct_gap_with_spin_orbit_eV": 2.13}, "ground_state": {"method": "r²SCAN+rVV10", "program": "our DFT code", "energy_above_hull_meV_per_atom": 3, "band_gap_eV": 1.22, "band_gap_with_spin_orbit_eV": 0.93, "magnetic_order_without_4f_moments": "none"}, "notes_on_the_results": {"notes": ["The gap with spin–orbit coupling is HSE06's, less the 0.29 eV that the coupling takes from the gap in VASP's r²SCAN on this structure. That is only an estimate, and may be too wide, since VASP's band edges weren't searched for. The least direct gap with it is estimated in the same way. The coupling can't be added in our DFT code, since our PAW files with 4f electrons in the core are only scalar-relativistic.", "The remaining notes are on the crystal's structure and ground state.", "The ground state's band edges weren't searched for again with spin–orbit coupling, so its gap with that may be too wide."]}, "run_times": {"this_property": ["Our DFT code, HSE06 single point with band energies (12 atoms, 45 k-points, bands at 6 k-points): 5.1 min on 16 vCPUs (Intel Xeon)."]}}